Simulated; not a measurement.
{"formula": "La6PdAg", "space_group": "I4/mmm", "property": "magnetic moments under pressure", "method": {"name": "r²SCAN, from cells of slightly less and more volume with the shape and atoms relaxed, at 0 K", "program": "dft", "known_error": "In our tests of r²SCAN on three strongly magnetic metals, the net moment's fall with pressure was within 12% of the measured one in two of them, but three times too small in YFe₂, and in 29 crystals whose d ln m/d ln V was 1 or more, another meta-GGA found no magnetic order in half, and typically differed by a factor of two in the rest."}, "notes": ["The remaining notes are on the crystal's structure and ground state.", "r²SCAN can give a metal moments that are too large, or that the real one lacks, and can choose the wrong order."], "structure": {"cell": {"a": 5.37, "c": 17.778}, "sites": [["La", "4e", 0, 0, 0.25], ["La", "8g", 0, 0.5, 0.1018], ["Pd", "2a", 0, 0, 0], ["Ag", "2b", 0, 0, 0.5]], "relaxed_in": "r²SCAN", "starting_structure": "a calculated one from the Alexandria database"}, "values": {"log_moment_slope_with_log_volume": 1.08, "hydrostatic_bulk_modulus_GPa": 35.1}, "ground_state": {"method": "r²SCAN", "program": "dft", "energy_above_hull_meV_per_atom": 43, "magnetic_order": "antiferromagnetic"}, "notes_on_the_results": {"notes": ["With 2% less and more volume (steps of 0.02 in ln V), and the shape and atoms relaxed, in the same magnetic order, the pressure changes by +0.72 and −0.68 GPa, which is a bulk modulus of 35.1 GPa. Each 1% of volume changes a by 0.31% and c by 0.38%.", "The integral of the spin density's size, which is 0.57 μB per atom, changes by −2.43% when squeezed and by +1.89% when stretched, so d ln m/d ln V is 1.08."]}, "run_times": {"this_property": ["r²SCAN relaxation in a fixed cell, 5 runs (8 atoms, 392 k-points, spin-polarised): from 35 s (1 step) to 3.9 min (3 steps) on 16 vCPUs, summing to 7.6 min."]}}